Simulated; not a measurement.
{"layers_of": "Al(CH3)", "formula": "AlCH3", "series": "Only the coverage changes.", "face": "η₂-CuAl(001)", "about": "Part of a network of reactions for the thermal atomic layer deposition of CuAl on itself. The slab was cut from the crystal at rev-vdW-DF2's lattice (a = 12.064, b = 4.085, c = 6.914 Å), and is 11.3 Å thick, with its lowest 70% of atoms held and Al and Cu outermost. That cell is monoclinic, with β = 124.9°. In rev-vdW-DF2 it had the lowest surface energy of 43 endings of 6 low-index faces that aren't polar, each in its smallest cell, at chemical potentials midway between those of the film's equilibria with its two neighbouring solids. In rev-vdW-DF2's tests of this slab with Cl, CO and an adatom, a finer k-mesh than the energies' moved an energy of adsorption by up to 0.02 eV (1.6%), a wider cell (where the site was the same) by 0.01 eV (1.1%), and more held layers by 0.05 eV (3.6%), where the percentages are of those energies' mean size. The film is taken to be this form of the crystal, though it may grow in another, or be amorphous.", "method": "Plane-wave PAW DFT in our DFT code. rev-vdW-DF2 made the structures and vibrations, from starts that learned potentials proposed, and r²SCAN+rVV10, optB88-vdW and RPBE are single points on those structures. optB88-vdW is close kin to rev-vdW-DF2, so their agreement shows little. RPBE has no dispersion, so it binds large fragments too weakly, to the slab and to each other. A star marks what is adsorbed. Energies are electronic, with no zero-point energy unless they say so. PET-MAD ran with D3 dispersion. The slab is Al60Cu55, with its lowest 80 atoms held, in a cell of 1.23 nm² by 30 Å, with a dipole correction. Its k-mesh is 2×2 shifted for structures and 3×3 shifted for energies, which are extrapolated from a Gaussian smearing of 0.2 eV. Each energy had a search for lower electronic states. rev-vdW-DF2's also tested for a magnet, and the other methods have spin only where it found one. Each layer is the lowest that was found with every copy whole and touching the slab, and with no atom of the slab over about 1.8 Å from its site. It has to repeat with the cell, so an order that doesn't fit is missed. Copies may not come within bonding distance, of about 1.25 single bonds, except by metal, Si or B atoms, or as bare P. Nothing here tests a layer against breaking up, or against a compound of the film.", "known_errors": ["Against 9 binding energies of H, O and small molecules on Ru, Rh and Ir, derived from measurements, the mean absolute error was 0.33 eV (29% of the mean size) in rev-vdW-DF2, 0.49 (43%) in r²SCAN+rVV10, 0.33 (29%) in optB88-vdW and 0.29 (25%) in RPBE. In rev-vdW-DF2, all of them were too strong. RPBE's error is mostly that of NH₃ and two alkanes, which it binds too weakly or not at all. In rev-vdW-DF2, 7 differences between them of over 0.2 eV (0.61 on average) were 25% off, and 100% had the right sign. So rev-vdW-DF2 missed our pass mark (0.2 eV and 25%, with differences under 50% off and 85% right in sign). Trends between faces are barely tested. No measured case had a halogen, a precursor or a large ligand, or was on Mo or a compound.", "Against the 7 densest layers seen in vacuum on Ru and Rh, the mean absolute error was 0.10 of a layer (17% of the mean size) in rev-vdW-DF2, 0.14 (23%) in r²SCAN+rVV10, 0.10 (17%) in optB88-vdW and 0.08 (14%) in RPBE. Ours end where one more molecule binds by under 30 kT, partly at assumed temperatures, and Cl's and Br's were 56% and 31% too dense in rev-vdW-DF2, though slow sticking may limit the measured ones. Against 2 measured falls of binding with coverage on Ru, the mean absolute error was 0.18 eV (41% of the mean size) in rev-vdW-DF2, 0.15 (34%) in r²SCAN+rVV10, 0.18 (40%) in optB88-vdW and 0.07 (16%) in RPBE. So rev-vdW-DF2 met our pass mark (20% in the layers, and 0.2 eV and 50% in the falls). No measured case was of a large ligand, or on Mo or a compound.", "For 42 random fragments and faces, a search twice as long from another seed differed by 0.010 eV a copy on average over 216 counts (4% of their mean change with coverage), and 0.24 at worst, where no atom of the slab had moved by over 0.8 Å. Where one had, it was 0.037 eV a copy on average over 69 counts (11% of their mean change with coverage), and 0.23 at worst.", "In 54 random cases with no spin in the narrower cells, VASP's r²SCAN+rVV10 gave the changes in a copy's mean energy with coverage within 0.011 eV of this program's on average (2.4% of their mean size), and 0.05 eV at worst."], "search": "At each count the learned potential PET-MAD began 80 to 112 relaxations, of ordered and random arrangements and of changes to the lowest. Another learned potential also ranked the lowest, with short anneals. DFT relaxed up to 5 of each count, and a lower one may exist.", "reaction": "Al(solid) + CH4(g) → Al(CH3)* + 0.5 H2(g)", "how_to_read": "A further copy's energy is the mean for those added since the row before. Structures have z from the clean slab's highest atom, and leave out H. Distances between copies leave out H. Only the last listed copy vibrates, with everything else still, and it needn't be a typical one.", "clean_face_in_rev-vdW-DF2": {"sides_Å": [[11.86, 0.0], [-5.73, 10.39]], "repeats_of_its_smallest_cell": 5, "work_function_eV": 4.09, "highest_atoms_Å": "Cu -0.30 7.53 -1.24; Cu -3.82 9.61 -1.24; Cu 3.22 5.45 -1.24; Cu 6.74 3.37 -1.24; Cu 10.25 1.30 -1.24; Cu 7.70 0.99 -1.13; Cu 4.18 3.06 -1.13; Cu 5.49 9.30 -1.13; Cu -2.85 7.22 -1.13; Cu 0.66 5.14 -1.13; Al -1.62 9.31 -0.19; Al 0.59 1.00 -0.19; Al 1.90 7.24 -0.19; Al 5.42 5.16 -0.19; Al 8.94 3.08 -0.19; Cu 0.84 9.46 -0.05; Cu 3.05 1.15 -0.05; Cu 4.36 7.38 -0.05; Cu 7.88 5.30 -0.05; Cu -0.47 3.23 -0.05; Al 5.52 1.32 0.00; Al 2.00 3.39 0.00; Al 3.31 9.63 0.00; Al 6.83 7.55 0.00; Al -1.51 5.47 0.00"}, "layers": [{"copies": 1, "per_nm²": 0.8, "each_further_copy_eV": {"rev-vdW-DF2": 0.3, "r²SCAN+rVV10": 0.53, "optB88-vdW": 0.12, "RPBE": 0.5, "range": "0.41 eV, 113% of their mean size (0.41 eV without RPBE)", "signs": "agree"}, "in_rev-vdW-DF2": {"copies_by_their_bonds": {"Al to 3 Al and 1 Cu": 1}, "bonds_to_the_slab_Å": {"Al–Al": "2.65 to 2.68", "Al–Cu": "2.74"}, "mean_bader_charge_e": 0.48, "work_function_eV": 4.34, "largest_move_of_a_slab_atom_Å": 0.54, "the_last_copy's_wavenumbers_cm-1": "54 66 75 166 167 175 592 623 624 1145 1396 1397 2932 3015 3020", "structure_Å": "Al 12.49 5.08 1.73; C 12.26 4.69 3.66"}}, {"copies": 5, "per_nm²": 4.1, "each_further_copy_eV": {"rev-vdW-DF2": -0.03, "r²SCAN+rVV10": -0.06, "optB88-vdW": -0.13, "RPBE": 0.27, "range": "0.40 eV, 327% of their mean size (0.10 eV without RPBE)", "signs": "differ, but only by RPBE's"}, "mean_of_all_copies_eV": {"rev-vdW-DF2": 0.03, "r²SCAN+rVV10": 0.06, "optB88-vdW": -0.08, "RPBE": 0.32}, "in_rev-vdW-DF2": {"copies_by_their_bonds": {"Al to 3 Al and 1 Cu": 3, "Al to 3 Al and 2 Cu": 2}, "bonds_to_the_slab_Å": {"Al–Al": "2.66 to 2.95", "Al–Cu": "2.60 to 2.89"}, "to_the_nearest_other_copy_Å": "2.76 to 2.85", "contacts_of_bonding_length_between_copies": {"Al–Al": 4}, "mean_bader_charge_e": 0.34, "work_function_eV": 4.49, "largest_move_of_a_slab_atom_Å": 0.4, "the_last_copy_is_bonded": "Al to 3 Al and 1 Cu", "the_last_copy's_wavenumbers_cm-1": "83 102 125 141 207 223 585 626 633 1143 1390 1392 2933 3010 3021", "structure_Å": "Al 6.86 3.45 1.72; C 7.15 3.99 3.61; Al 0.52 5.07 1.62; C 0.00 4.88 3.53; Al 7.71 0.83 1.62; C 7.79 0.28 3.53; Al 4.07 2.87 1.75; C 3.76 2.35 3.64; Al 3.22 5.60 1.72; C 3.56 6.10 3.61"}}, {"copies": 7, "per_nm²": 5.7, "each_further_copy_eV": {"rev-vdW-DF2": -0.08, "r²SCAN+rVV10": -0.13, "optB88-vdW": -0.17, "RPBE": 0.32, "range": "0.49 eV, 280% of their mean size (0.09 eV without RPBE)", "signs": "differ, but only by RPBE's"}, "mean_of_all_copies_eV": {"rev-vdW-DF2": 0.0, "r²SCAN+rVV10": 0.0, "optB88-vdW": -0.1, "RPBE": 0.32}, "in_rev-vdW-DF2": {"copies_by_their_bonds": {"Al to 3 Al and 1 Cu": 5, "Al to 3 Al and 2 Cu": 2}, "bonds_to_the_slab_Å": {"Al–Al": "2.68 to 3.02", "Al–Cu": "2.60 to 2.69"}, "to_the_nearest_other_copy_Å": "2.75 to 2.83", "contacts_of_bonding_length_between_copies": {"Al–Al": 6}, "mean_bader_charge_e": 0.33, "work_function_eV": 4.46, "largest_move_of_a_slab_atom_Å": 0.35, "the_last_copy_is_bonded": "Al to 3 Al and 1 Cu", "the_last_copy's_wavenumbers_cm-1": "99 106 125 139 196 214 587 628 630 1142 1390 1392 2926 3005 3020", "structure_Å": "Al 10.35 1.18 1.43; C 11.33 0.78 3.11; Al 6.82 3.51 1.77; C 7.18 3.99 3.67; Al 0.46 4.99 1.76; C 0.18 4.61 3.70; Al -0.45 7.55 1.42; C -1.29 8.23 3.09; Al 7.66 0.73 1.76; C 7.46 0.30 3.70; Al 4.07 2.88 1.78; C 3.74 2.32 3.66; Al 3.29 5.59 1.77; C 3.54 6.14 3.67"}}, {"copies": 10, "per_nm²": 8.1, "each_further_copy_eV": {"rev-vdW-DF2": 0.05, "r²SCAN+rVV10": 0.03, "optB88-vdW": -0.05, "RPBE": 0.72, "range": "0.77 eV, 362% of their mean size (0.10 eV without RPBE)", "signs": "differ"}, "mean_of_all_copies_eV": {"rev-vdW-DF2": 0.02, "r²SCAN+rVV10": 0.01, "optB88-vdW": -0.09, "RPBE": 0.44}, "in_rev-vdW-DF2": {"copies_by_their_bonds": {"Al to 3 Al and 1 Cu": 5, "Al to 3 Al and 2 Cu": 5}, "bonds_to_the_slab_Å": {"Al–Al": "2.69 to 3.06", "Al–Cu": "2.61 to 3.00"}, "to_the_nearest_other_copy_Å": "2.83", "contacts_of_bonding_length_between_copies": {"Al–Al": 10}, "mean_bader_charge_e": 0.32, "work_function_eV": 4.64, "largest_move_of_a_slab_atom_Å": 0.33, "the_last_copy_is_bonded": "Al to 3 Al and 2 Cu", "the_last_copy's_wavenumbers_cm-1": "139 165 191 211 216 293 587 629 636 1141 1393 1404 2957 3035 3059", "structure_Å": "Al -3.74 9.74 1.76; C -3.57 10.04 3.71; Al 0.54 4.93 1.73; C 0.34 4.59 3.68; Al 4.06 2.85 1.73; C 3.86 2.52 3.68; Al 3.30 5.58 1.76; C 3.47 5.88 3.71; Al 5.37 9.09 1.73; C 5.16 8.75 3.68; Al 10.33 1.43 1.76; C 10.50 1.72 3.71; Al 6.81 3.50 1.76; C 6.99 3.80 3.71; Al -0.22 7.66 1.76; C -0.05 7.96 3.71; Al 7.57 0.78 1.73; C 7.37 0.44 3.68; Al -2.98 7.01 1.73; C -3.18 6.67 3.68"}}, {"copies": 11, "per_nm²": 8.9, "each_further_copy_eV": {"rev-vdW-DF2": 2.05, "r²SCAN+rVV10": 1.97, "optB88-vdW": 2.05, "RPBE": 2.91, "range": "0.94 eV, 42% of their mean size (0.08 eV without RPBE)", "signs": "agree"}, "mean_of_all_copies_eV": {"rev-vdW-DF2": 0.2, "r²SCAN+rVV10": 0.19, "optB88-vdW": 0.11, "RPBE": 0.66}, "in_rev-vdW-DF2": {"copies_by_their_bonds": {"Al to 3 Al and 1 Cu": 5, "Al to 3 Al and 2 Cu": 3, "Al to 2 Al and 1 Cu": 2, "Al to 2 Al and 2 Cu": 1}, "bonds_to_the_slab_Å": {"Al–Al": "2.63 to 3.07", "Al–Cu": "2.56 to 3.00"}, "to_the_nearest_other_copy_Å": "2.79 to 3.01", "contacts_of_bonding_length_between_copies": {"Al–Al": 14}, "mean_bader_charge_e": 0.31, "work_function_eV": 4.46, "largest_move_of_a_slab_atom_Å": 0.54, "the_last_copy_is_bonded": "Al to 2 Al and 2 Cu", "the_last_copy's_wavenumbers_cm-1": "161 177 198 242 312 361 584 659 672 1160 1410 1423 3006 3087 3126", "structure_Å": "Al 4.00 2.81 1.67; C 4.16 2.08 3.53; Al -3.03 7.15 1.86; C -3.37 7.31 3.83; Al 10.27 1.28 1.84; C 10.27 1.25 3.84; Al 0.67 4.92 1.76; C 0.90 4.00 3.51; Al -0.14 7.70 1.90; C 0.11 7.80 3.87; Al 7.44 0.67 1.82; C 7.20 0.43 3.78; Al 6.72 3.48 1.80; C 6.59 4.17 3.67; Al 3.42 5.58 1.81; C 3.46 5.70 3.81; Al 5.40 9.02 1.68; C 5.08 8.44 3.55; Al 1.95 -0.50 1.79; C 1.83 0.04 3.70; Al 9.62 4.22 2.09; C 9.83 4.46 4.05"}}, {"copies": 12, "per_nm²": 9.7, "each_further_copy_eV": {"rev-vdW-DF2": 2.0, "r²SCAN+rVV10": 1.89, "optB88-vdW": 2.0, "RPBE": 2.9, "range": "1.01 eV, 46% of their mean size (0.11 eV without RPBE)", "signs": "agree"}, "mean_of_all_copies_eV": {"rev-vdW-DF2": 0.35, "r²SCAN+rVV10": 0.33, "optB88-vdW": 0.26, "RPBE": 0.85}, "in_rev-vdW-DF2": {"copies_by_their_bonds": {"Al to 3 Al and 1 Cu": 6, "Al to 3 Al and 2 Cu": 3, "Al to 2 Al and 2 Cu": 2, "Al to 2 Al and 1 Cu": 1}, "bonds_to_the_slab_Å": {"Al–Al": "2.61 to 3.10", "Al–Cu": "2.50 to 3.00"}, "to_the_nearest_other_copy_Å": "2.79 to 2.97", "contacts_of_bonding_length_between_copies": {"Al–Al": 18}, "mean_bader_charge_e": 0.33, "work_function_eV": 4.37, "largest_move_of_a_slab_atom_Å": 0.62, "the_last_copy_is_bonded": "Al to 2 Al and 2 Cu", "the_last_copy's_wavenumbers_cm-1": "166 181 201 241 278 340 578 660 684 1173 1411 1415 3008 3085 3123", "structure_Å": "Al -3.61 10.03 1.89; C -3.58 10.35 3.86; Al 7.45 0.80 1.91; C 6.95 0.99 3.83; Al -0.26 7.63 1.98; C -0.14 7.53 3.97; Al 3.98 2.75 1.70; C 4.00 2.40 3.65; Al -3.14 7.20 1.74; C -3.16 7.11 3.74; Al 2.63 8.36 2.07; C 2.68 8.79 4.01; Al 6.67 3.51 1.71; C 6.51 4.44 3.47; Al 0.57 4.78 1.88; C 0.69 4.19 3.77; Al 3.33 5.49 1.86; C 3.41 5.65 3.86; Al 10.42 1.30 1.96; C 10.74 1.01 3.92; Al 5.61 9.01 1.60; C 5.68 8.12 3.37; Al 9.55 4.16 2.07; C 9.36 3.79 4.03"}}, {"copies": 13, "per_nm²": 10.6, "each_further_copy_eV": {"rev-vdW-DF2": 2.12, "r²SCAN+rVV10": 2.0, "optB88-vdW": 2.14, "RPBE": 3.08, "range": "1.08 eV, 46% of their mean size (0.14 eV without RPBE)", "signs": "agree"}, "mean_of_all_copies_eV": {"rev-vdW-DF2": 0.49, "r²SCAN+rVV10": 0.46, "optB88-vdW": 0.41, "RPBE": 1.02}, "in_rev-vdW-DF2": {"copies_by_their_bonds": {"Al to 3 Al and 1 Cu": 8, "Al to 2 Al and 2 Cu": 3, "Al to 2 Al and 1 Cu": 1, "Al to 3 Al and 2 Cu": 1}, "bonds_to_the_slab_Å": {"Al–Al": "2.61 to 3.15", "Al–Cu": "2.52 to 2.88"}, "to_the_nearest_other_copy_Å": "2.76 to 2.95", "contacts_of_bonding_length_between_copies": {"Al–Al": 22}, "mean_bader_charge_e": 0.31, "work_function_eV": 4.29, "largest_move_of_a_slab_atom_Å": 0.63, "the_last_copy_is_bonded": "Al to 2 Al and 2 Cu", "the_last_copy's_wavenumbers_cm-1": "175 184 210 268 305 398 576 625 667 1152 1421 1427 3031 3104 3139", "structure_Å": "Al -1.00 10.36 2.06; C -1.12 9.94 4.01; Al 3.98 2.83 1.81; C 3.95 2.62 3.81; Al -3.12 7.01 1.88; C -3.31 7.26 3.86; Al 10.45 1.33 1.99; C 10.52 1.21 4.00; Al 0.63 4.71 1.79; C 0.95 3.90 3.58; Al -0.25 7.45 2.03; C -0.03 6.95 3.95; Al 7.56 0.91 2.04; C 7.31 1.34 3.98; Al 2.54 8.37 2.07; C 2.41 8.78 4.02; Al 6.69 3.69 1.82; C 6.54 4.50 3.62; Al 3.36 5.52 1.73; C 3.52 5.82 3.70; Al 5.39 8.88 1.86; C 5.59 8.30 3.77; Al 1.90 -0.66 1.61; C 1.63 0.27 3.34; Al 9.61 4.17 2.06; C 9.68 4.18 4.05"}}, {"copies": 14, "per_nm²": 11.4, "mean_of_all_copies_eV": {"rev-vdW-DF2": 0.69, "r²SCAN+rVV10": 0.69, "optB88-vdW": 0.61, "RPBE": 1.23}, "in_rev-vdW-DF2": {"copies_by_their_bonds": {"Al to 2 Al and 2 Cu": 4, "Al to 3 Al and 1 Cu": 3, "Al to 1 Al and 1 Cu": 2, "Al to 1 Cu": 2, "Al to 3 Al and 2 Cu": 2, "Al to 2 Al and 1 Cu": 1}, "bonds_to_the_slab_Å": {"Al–Al": "2.61 to 3.12", "Al–Cu": "2.45 to 2.78"}, "to_the_nearest_other_copy_Å": "2.16 to 2.87", "contacts_of_bonding_length_between_copies": {"Al–Al": 22, "Al–C": 1, "Al–H": 1}, "mean_bader_charge_e": 0.35, "work_function_eV": 4.3, "largest_move_of_a_slab_atom_Å": 0.96, "the_last_copy_is_bonded": "Al to 3 Al and 1 Cu", "the_last_copy's_wavenumbers_cm-1": "143 164 221 280 308 362 542 573 618 1154 1412 1419 3036 3113 3125", "structure_Å": "Al 9.86 2.99 2.65; C 9.96 2.63 4.63; Al -0.19 9.14 2.90; C -0.30 8.75 4.88; Al 2.59 8.20 2.07; C 2.66 7.71 4.02; Al 5.41 9.15 1.92; C 5.11 9.83 3.75; Al 4.34 1.02 2.53; C 4.22 1.61 4.45; Al -3.06 5.36 2.81; C -3.00 5.97 4.75; Al 0.26 7.10 1.09; C -1.36 7.37 2.43; Al 6.07 6.30 2.08; C 5.81 6.69 4.02; Al 2.74 5.61 1.33; C 3.42 4.63 2.93; Al 1.25 1.96 2.00; C 1.26 2.00 3.98; Al -3.69 9.65 1.57; C -3.65 9.19 3.53; Al 0.21 4.62 1.99; C 0.32 5.08 3.97; Al 6.74 3.51 1.92; C 6.67 3.60 3.93; Al 7.54 0.85 2.01; C 7.61 0.50 3.97"}}], "denser_layers": "With 15 copies PET-MAD's relaxations left no such layer: a copy broke up (62 starts); a copy rose out of contact with the slab (2 starts). DFT didn't try that count. So the last row is where the search ended, and a real layer may saturate before or after it.", "unevenness": "In rev-vdW-DF2 these counts lie above patches of a thinner and a denser layer: 5 (0.16 eV a cell). Either the copies gather into islands, or the denser layer rebuilds the face, or the cell or the search missed a lower arrangement.", "lower_structures": ["In rev-vdW-DF2, with 14 in the cell, a start in which a copy broke up ended 2.58 eV a cell lower, so that layer is at best metastable."], "whether_the_methods_agree_on_further_copies": {"margin_eV": 0.05, "on_each_member's_sign": {"agree": 4, "disagree": 2, "too_close_to_tell": 1}, "on_each_pair's_order": {"agree": 17, "disagree": 1, "too_close_to_tell": 3}}, "doubts": ["Some of these results are doubtful; see the notes after them."], "notes_on_the_results": {"doubts": ["With 14 in the cell, atoms of the slab move by up to 1.0 Å, which the listed structures don't show. So those energies include a lifting of atoms or a rebuilding of the face, which wasn't searched for itself. They can lie several eV a cell above the lowest, so no further copy's energy is listed between such a row and the next."]}, "run_times": ["a search for a fragment's layers with the learned potential PET-MAD (190 atoms): 7,687 s on 16 vCPUs (AMD EPYC).", "anneals by molecular dynamics, and relaxations with a learned potential, and not DFT, 8 runs (120 to 185 atoms): 110 to 151 s each on one shared H100.", "relaxations with a learned potential, and not DFT, 8 runs (120 to 185 atoms): 1 to 5 s each on one shared H100.", "rev-vdW-DF2 relaxation of a slab in our DFT code, 32 runs (115 to 185 atoms): 72 to 4,720 s each on 16 vCPUs (AMD EPYC, Intel Xeon).", "rev-vdW-DF2 single point on a slab in our DFT code, with a search for lower electronic states, 10 runs (115 to 185 atoms): 36 to 1,153 s each on 16 vCPUs (AMD EPYC, Intel Xeon).", "r²SCAN+rVV10 single point on a slab in our DFT code, with a search for lower electronic states, 9 runs (115 to 185 atoms): 228 to 839 s each on 16 vCPUs (AMD EPYC, Intel Xeon).", "optB88-vdW single point on a slab in our DFT code, with a search for lower electronic states, 9 runs (115 to 185 atoms): 65 to 135 s each on 16 vCPUs (AMD EPYC, Intel Xeon).", "RPBE single point on a slab in our DFT code, with a search for lower electronic states, 9 runs (115 to 185 atoms): 59 to 192 s each on 16 vCPUs (AMD EPYC, Intel Xeon).", "rev-vdW-DF2 force constants of an adsorbate by finite differences in our DFT code, 8 runs (120 to 185 atoms): 737 to 1,479 s each on 16 vCPUs (AMD EPYC, Intel Xeon)."]}